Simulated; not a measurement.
{"film": "Mo", "face": "Mo(321)", "precursor": "Mo(N(CH3)2)4", "co_reactants": ["HCOOH"], "about": "A calculated cycle of thermal atomic layer deposition (ALD), in growth on one face of the film itself, so it says nothing of nucleation on another material. Its values are calculated, and use a measurement only where they say so. The precursor and the process may never have been tried, and volatility wasn't calculated. * marks an adsorbed species, (g) a gas and (s) a solid. Formulas show which atoms are joined, and no multiple bonds.", "caveat": "In rev-vdW-DF2's tests of this slab with Cl, CO and an adatom, a finer k-mesh than the energies' moved an energy of adsorption by up to 0.02 eV (0.9%), a wider cell (where the site was the same) by 0.010 eV (0.5%), and more held layers by 0.007 eV (0.4%), where the percentages are of those energies' mean size.", "series": ["Thermal ALD on Mo(321) with HCOOH, in which the metal's precursor changes", "Thermal ALD on Mo(321) from Mo(N(CH3)2)4, in which the co-reactant changes", "Thermal ALD from Mo(N(CH3)2)4 and HCOOH, in which the film or its face changes"], "conditions": "Mo(N(CH3)2)4 at 10 Pa for 2 s, then HCOOH at 100 Pa for 10 s, each followed by 5 s in vacuum.", "method": {"slab": "The slab was cut from the crystal at rev-vdW-DF2's lattice (a = 3.149 Å), and is 8.2 Å thick, with its lowest 45% of atoms held. It has narrow (110) terraces, between close-packed steps.", "dft": "Plane-wave PAW DFT in our DFT code. Each adsorbed fragment and each step was calculated alone on a slab about 11 to 14 Å wide. Learned potentials proposed poses and paths, and rev-vdW-DF2 gave the structures and the adsorbates' harmonic vibrations. r²SCAN+rVV10, optB88-vdW and RPBE are single points on those. optB88-vdW is close kin to rev-vdW-DF2, so their agreement shows little. RPBE has no dispersion, and can leave a molecule unbound on those structures, which acts as a false barrier to its landing, so its kinetics means little for bulky precursors.", "network": "The steps were listed by rule: the loss of each ligand, the scissions of small fragments, chosen transfers of H and of ligands, and the ways to volatile products. A step outside that list may be faster. A metal complex or silane that any of our cycles doses is taken only in the pose in which it lands, even where a step makes it on the face. Some have a form that is lower by 0.2 to about 2 eV, so such a step can be far too slow. A larger ligand breaks down only by the one or two routes that a rough search with the learned potential PET-MAD found easiest, and takes H in one order. That choice matters: for one Ru precursor, adding other cycles' carbon fragments cut the growth 7 to 600 times, and the precursor's own deposition thousands of times.", "rates": "Harmonic transition-state theory, on the adsorbates' own modes less a saddle's lowest, with those under 50 cm⁻¹ raised to that, and ideal gases with their full entropy. There's no tunnelling, and equivalent paths count once. Diffusion and a molecule's landing in its adsorbed state are assumed to have no barrier. An atom joins or leaves a solid, with no barrier, as a bare adatom. On a flat face a lone one usually lies well above the solid, so the last ligand may leave more easily at a real step or island. A metal atom can also do so with one of the face's O, as at a kink, and in a further run with one halogen. Either can give etching, which may or may not be real. Where DFT's layers of a compound film's own elements, or of Al or Zn, gather into islands, atoms also pass straight between those and the solids, which can speed etching as well as growth, though a step's values are a lone adatom's. Other atoms first have to leave theirs.", "simulation": "Our own mean-field rate equations, with 15 sites a nm² and nothing fitted to measurements, ran from the clean face for up to 100 cycles. Residues can go on building up for thousands, so even a growth that isn't marked as still changing may later fall, or stop. By-products never return, one with a metal, Si or B but no C or H leaves no faster than its vapour pressure in that functional allows (where it isn't also a reactant, and the calculated solids and 100 Pa of O2 can make it up; RPBE's is often many powers of ten above the others', and can give false etching), and the face keeps its structure. In a cycle, residues stay on top and block the face, and a solid that their chemical potentials favour is only noted. The precursor was also run by itself, on the steps that all its cycles on this face share, and once more with its metal's carbides, nitrides, oxides and phosphides free to grow and one atomic layer of the film within reach. Any carbon of its own can also become graphite, with no barrier, in a third such run, and in no other. In those three its own O, and its N except on a nitride, are crowded as its other fragments are. No other solid has a surface of its own, so the model can miss the growth of an oxide that ends a real window. The cycles ended sooner only where they repeated exactly, or were very slow to integrate. Any others are marked as still changing if their deposit varied by over 5% plus 0.005 atoms a nm² in the last 30, unless they swing. A swing's mean can depend on the time steps. Bare foreign adatoms that are under 1e-20 a site name no solid, unless the face also holds islands of them, or bare carbon chains.", "crowding": "A fragment's binding weakens as in DFT's layers of it, or of one with the same two or more atoms other than H, and steeply beyond the densest, which a small cell can make too sharp for a large ligand. Any other, and NH3, is raised by the layer's spreading pressure times its van der Waals footprint, and if it's volatile by at most its binding. Any attraction in DFT's layers is left out, unless single atoms gather into islands. A gas with a calculated vapour pressure counts as volatile above 1e-4 Pa, a sharp switch that can itself start or stop the growth. Only this cycle's own layers lend their curves, so another cycle on this face may crowd the same fragment differently. A molecule that may lie on top of the layer takes almost no room, so one that evaporates slowly can pile up past a layer. A metal complex's saddle is raised as its reactants are, and any other by the mean of its two sides. There are no hydrogen bonds between unlike species, so NH3 and H2O are hindered too much. In 5678 of our rev-vdW-DF2 calculations of a fragment or a saddle in a layer of another, made after this rule was chosen, the mean rise was 0.52 eV, and 0.80 eV by this rule, whose mean error was 0.50 eV (77% of the rises' mean size). 40% of those layers were of O, CO, Cl or F, and 75% on pure metals. A full layer can jam, since a step's products need their whole size in it, which can give a false lack of growth. Growth can be very sensitive to those sizes: making one residue 7% smaller cut one cycle's a hundredfold, and giving fragments that differ only in H their own sizes, in place of one, moved some onsets by over 200 K, in several functionals alike. The model also assumes that H crowds only H, that bare metal atoms crowd only each other, that a co-reactant's own O, N, halogen, Si, B, Al or Zn species crowd only each other (but for O beside a halide or oxide precursor), and that all the rest crowd each other. In DFT's layers those groups do crowd each other. The assumption stands in for a real layer's defects and for reactions on top of it, so the groups' amounts can add up to more than a real face holds. One further run has a single group. Where a layer was calculated in two cells, and its lone fragment binds more strongly in the wider one than in the narrower, that gain is left out, as is any smaller repulsion."}, "checks_against_measurements": ["This model missed our pass mark against published processes (70% of each outcome right, and temperatures within 50 K, better than guessing their median and 75% in order). So did an earlier version, whose cases guided its changes. It ran at its own doses, on flat faces, and is fitted to no case, but wasn't built blind to any. Growth counted, self-limited or not, at any temperature that the paper tried, unless one foreign solid stayed favoured. The figures are rev-vdW-DF2's. Its new cases are too few for a pass. Of 6 processes that grew the metal, it grew it in 3, but all of those are just old cases with one more dose. In 6 that grew an oxide or a nitride, it grew no metal, but nothing else either. For 7 precursors, its temperatures of decomposition were a mean 219 K from the published ones (42% of the absolute temperature; +162 K with its sign), or 120 K (23%; +40 K) if their carbon can become graphite, against 85 K for guessing their median. Many of the published ones are only upper bounds, and one is disputed. On the old cases, which are no test of the changes, it grew the metal in 19 of the 24 that did (RPBE in 4, and rev-vdW-DF2 in 2 if every adsorbate crowds every other), and wrongly in 3 of the 11 that didn't. It was off by 78 K (16%; +58 K) in 18 lowest reported temperatures of growth, against 47 K for guessing, and by 267 K (50%; +255 K) in 8 of decomposition, or 126 K (24%; +37 K) with graphite, against 86 K. Temperatures outside 50 to 650 °C count as those ends, and without graphite 9 of the 15 precursors didn't decompose below 650 °C. Most of the processes that grew the metal burn the ligands of Ru, Rh or Ir, and none confirms the model's growth from a chloride, or of a silicide or an aluminide.", "Against the tabulated enthalpies of 26 whole reactions of 12 precursors (halides, carbonyls and RuO₄), for each molecule of precursor, the mean absolute error was 1.57 eV (47% of the mean size) in rev-vdW-DF2, 1.59 (47%) in r²SCAN+rVV10, 1.94 (57%) in optB88-vdW and 1.76 (52%) in RPBE. Every one was too far uphill in every method, so the methods' spread doesn't show this error. VASP repeated three of them in all but RPBE, and was a further 0.05 to 0.36 eV uphill (2% to 13% of the error). In rev-vdW-DF2, 93 differences between them of over 0.3 eV (5.1 on average) were 15% off, and 95% had the right sign. So rev-vdW-DF2 missed our pass mark (0.5 eV and 15%). For 3 that burn two precursors' ligands, the mean absolute error was 5.53 eV (8.9% of the mean size) in rev-vdW-DF2, 4.46 (7.1%) in r²SCAN+rVV10, 5.67 (9.1%) in optB88-vdW and 4.88 (7.8%) in RPBE. So rev-vdW-DF2 missed our pass mark (the same).", "Against 15 barriers of small molecules on Ru, Rh, Ir and NiAl, derived from measurements (three are those of functionals that match molecular beams, one of them RPBE), the mean absolute error was 0.41 eV (46% of the mean size) in rev-vdW-DF2, 0.50 (55%) in r²SCAN+rVV10, 0.35 (39%) in optB88-vdW and 0.16 (18%) in RPBE. On average rev-vdW-DF2 put the 7 from the gas 0.56 eV (77%) too low, the 5 splittings on the surface 0.29 eV (31%) too low and the 3 recombinations 0.28 eV (22%) too high. In rev-vdW-DF2, 29 differences between them of over 0.2 eV (0.87 on average) were 58% off, and 86% had the right sign. So rev-vdW-DF2 missed our pass mark (0.2 eV and 25%, with differences under 50% off and 85% right in sign). RPBE met it. Trends between faces are barely tested. No measured case had a halogen, a precursor or a large ligand, or was on Mo or a silicide.", "Against 9 binding energies of H, O and small molecules on Ru, Rh and Ir, derived from measurements, the mean absolute error was 0.33 eV (29% of the mean size) in rev-vdW-DF2, 0.49 (43%) in r²SCAN+rVV10, 0.33 (29%) in optB88-vdW and 0.29 (25%) in RPBE. In rev-vdW-DF2, all of them were too strong. RPBE's error is mostly that of NH₃ and two alkanes, which it binds too weakly or not at all. In rev-vdW-DF2, 7 differences between them of over 0.2 eV (0.61 on average) were 25% off, and 100% had the right sign. So rev-vdW-DF2 missed our pass mark (0.2 eV and 25%, with differences under 50% off and 85% right in sign). Trends between faces are barely tested. No measured case had a halogen, a precursor or a large ligand, or was on Mo or a compound."], "this_network": {"fragments": 65, "steps": {"with a saddle": 112, "with no saddle on their lowest proposed path": 4, "with an estimated top": 1}, "layers": 18}, "how_steps_are_given": "Each functional's list is the reaction energy and the barrier (electronic, in eV), and log10 of the rate constant per second at 200, 300 and 400 °C. All are for the bare face, and count from reactants that lie apart, so crowding changes them. A rate is the constant times each reactant's coverage, and a landing's is for one site at its dose's pressure. The bonds and the prefactor are rev-vdW-DF2's, and the prefactor goes with the electronic barrier at 300 °C. The lists of fastest steps rank only scissions, chosen transfers and desorption, and not additions or most other reverse steps, which may be faster.", "cycle": {"simulation": "rev-vdW-DF2's at 375 °C", "outcome": "self-limited growth", "its last cycle's balance for each Mo atom, to two figures, without traces but with side reactions, which an endless supply of gas can make huge": "Mo(N(CH3)2)4(g) + 9.1e+06 HCOOH(g) → Mo(s) + 0.12 CH3NCH2(g) + 9.1e+06 CO2(g) + 16 CO(g) + 9.1e+06 H2(g) + 1.9 N2(g) + 0.94 H2O(g)", "route": "One closed route along that cycle's net flows, for one unit of Mo. Others run beside it, so its net reaction needn't be the balance.", "net": {"reaction": "Mo(N(CH3)2)4(g) + 8 HCOOH(g) → Mo(s) + 16 CO(g) + 20 H2(g) + 2 N2(g)", "electronic energy, and free energy at 200, 300 and 400 °C with each gas at 1 bar, in eV": {"rev-vdW-DF2": [22.45, -1.13, -5.02, -8.94], "r²SCAN+rVV10": [24.84, 1.26, -2.63, -6.56], "optB88-vdW": [21.12, -2.46, -6.35, -10.27], "RPBE": [18.69, -4.89, -8.78, -12.7]}, "agreement": "The functionals agree on the sign at 300 °C, where they differ by up to 6.15 eV, or 108% of its mean size.", "by_other_methods": {"about": "Enthalpy at 298 K, partly from measurement. The gases and the solid's free atoms are in each method, in Gaussians, with rev-vdW-DF2's vibrations. The atoms condense by their elements' measured enthalpies of sublimation (CRC Handbook, 2000), and a compound forms from its elements in rev-vdW-DF2. It has no spin–orbit coupling, whose lowering of a heavy atom would put deposition further downhill. No rate or simulation uses it. Against the tabulated enthalpies of 12 reductions of gaseous halides and oxides by H₂, the mean absolute error was 0.46 eV (20% of the mean size) in ωB97M-V, 0.55 (23%) in ωB97M(2) and 0.35 (15%) in CCSD(T). So ωB97M-V missed our pass mark (0.5 eV and 15%). On the 26 reactions by which the slabs' methods were checked, the mean absolute error was 0.72 eV (21% of the mean size) in ωB97M-V, 0.85 (25%) in ωB97M(2) and 0.32 (9.4%) in CCSD(T). On the 3 that burn ligands, the mean absolute error was 1.68 eV (2.7% of the mean size) in ωB97M-V, 1.68 (2.7%) in ωB97M(2) and 0.32 (2.1%) in CCSD(T) (on the 1 that gave a value). No scored case had Rh or Ir.", "enthalpy_at_25_°C_eV": {"CCSD(T)": 11.37, "ωB97M-V": 12.86, "ωB97M(2)": 12.39}}}, "doses": [{"dose": "Mo(N(CH3)2)4", "sum": "Mo(N(CH3)2)4(g) + 8 O* → Mo(s) + 8 CO(g) + 12 H2(g) + 2 N2(g)", "steps": [{"step": "Mo(N(CH3)2)4(g) → Mo(N(CH3)2)4*", "rev-vdW-DF2": [-4.31, 0.0, 3.7, 3.6, 3.6], "r²SCAN+rVV10": [-4.8, 0.0, 3.7, 3.6, 3.6], "optB88-vdW": [-4.26, 0.0, 3.7, 3.6, 3.6], "RPBE": [-0.95, 0.0, 3.7, 2.9, 1.7]}, {"step": "Mo(N(CH3)2)4* → Mo(N(CH3)2)3* + N(CH3)2*", "note": "Its lowest proposed path had no saddle. Any further barrier is the height of a pose on that path over the lowest one.", "rev-vdW-DF2": [-2.25, 0.08, 11.8, 12.0, 12.0], "r²SCAN+rVV10": [-2.41, 0.04, 12.2, 12.3, 12.3], "optB88-vdW": [-2.2, 0.1, 11.6, 11.8, 11.9], "RPBE": [-2.38, 0.15, 11.1, 11.4, 11.5], "log10_prefactor": 12.7}, {"step": "Mo(N(CH3)2)3* → Mo(N(CH3)2)2* + N(CH3)2*", "rev-vdW-DF2": [-1.23, 0.03, 12.6, 12.7, 12.7], "r²SCAN+rVV10": [-1.22, 0.02, 12.6, 12.7, 12.7], "optB88-vdW": [-1.25, 0.02, 12.7, 12.7, 12.7], "RPBE": [-1.6, 0.0, 13.0, 13.1, 13.1], "bonds_at_the_saddle": "Mo–N 2.71 Å", "log10_prefactor": 12.9}, {"step": "Mo(N(CH3)2)2* → Mo(N(CH3)2)* + N(CH3)2*", "rev-vdW-DF2": [-0.42, 0.38, 8.5, 9.2, 9.7], "r²SCAN+rVV10": [-0.48, 0.39, 8.4, 9.2, 9.7], "optB88-vdW": [-0.43, 0.37, 8.6, 9.3, 9.8], "RPBE": [-0.8, 0.37, 8.6, 9.3, 9.8], "bonds_at_the_saddle": "Mo–N 2.56 Å", "log10_prefactor": 12.6}, {"step": "Mo(N(CH3)2)* → Mo* + N(CH3)2*", "rev-vdW-DF2": [-0.37, 0.35, 9.1, 9.7, 10.2], "r²SCAN+rVV10": [-0.36, 0.35, 9.0, 9.7, 10.1], "optB88-vdW": [-0.38, 0.35, 9.0, 9.7, 10.2], "RPBE": [-0.37, 0.43, 8.3, 9.0, 9.6], "bonds_at_the_saddle": "Mo–N 2.53 Å", "log10_prefactor": 12.8}, {"step": "N(CH3)2* → CH3NCH2* + H*", "times": "4", "rev-vdW-DF2": [-0.34, 0.49, 8.8, 9.5, 10.0], "r²SCAN+rVV10": [-0.45, 0.48, 9.0, 9.6, 10.1], "optB88-vdW": [-0.24, 0.56, 8.0, 8.9, 9.5], "RPBE": [-0.16, 0.57, 7.9, 8.8, 9.4], "bonds_at_the_saddle": "C–H 1.56 Å", "log10_prefactor": 13.8}, {"step": "CH3NCH2* → CH3NCH* + H*", "times": "4", "rev-vdW-DF2": [-0.47, 0.46, 9.3, 10.0, 10.5], "r²SCAN+rVV10": [-0.57, 0.52, 8.7, 9.5, 10.1], "optB88-vdW": [-0.45, 0.49, 9.1, 9.8, 10.3], "RPBE": [-0.41, 0.46, 9.4, 10.1, 10.6], "bonds_at_the_saddle": "C–H 1.51 Å", "log10_prefactor": 14.1}, {"step": "CH3NCH* → CH3NC* + H*", "times": "4", "rev-vdW-DF2": [-0.43, 0.51, 9.2, 9.9, 10.5], "r²SCAN+rVV10": [-0.47, 0.58, 8.6, 9.4, 10.0], "optB88-vdW": [-0.44, 0.56, 8.7, 9.5, 10.1], "RPBE": [-0.43, 0.58, 8.5, 9.3, 10.0], "bonds_at_the_saddle": "C–H 1.48 Å", "log10_prefactor": 14.4}, {"step": "CH3NC* → CH3N* + C*", "times": "4", "rev-vdW-DF2": [-0.62, 0.8, 4.9, 6.3, 7.3], "r²SCAN+rVV10": [-0.72, 0.84, 4.5, 6.0, 7.1], "optB88-vdW": [-0.63, 0.8, 4.9, 6.3, 7.3], "RPBE": [-0.6, 0.84, 4.5, 6.0, 7.1], "bonds_at_the_saddle": "C–N 1.98 Å", "log10_prefactor": 13.4}, {"step": "CH3N* → CH2N* + H*", "times": "4", "rev-vdW-DF2": [-0.59, 0.46, 8.6, 9.2, 9.7], "r²SCAN+rVV10": [-0.7, 0.48, 8.4, 9.1, 9.5], "optB88-vdW": [-0.48, 0.54, 7.8, 8.5, 9.1], "RPBE": [-0.28, 0.62, 6.9, 7.8, 8.4], "bonds_at_the_saddle": "C–H 1.59 Å", "log10_prefactor": 13.3}, {"step": "CH2N* → HCN* + H*", "times": "4", "rev-vdW-DF2": [-0.39, 0.65, 7.8, 8.8, 9.5], "r²SCAN+rVV10": [-0.5, 0.7, 7.2, 8.3, 9.1], "optB88-vdW": [-0.4, 0.72, 7.1, 8.2, 9.0], "RPBE": [-0.55, 0.71, 7.2, 8.3, 9.1], "bonds_at_the_saddle": "C–H 1.57 Å", "log10_prefactor": 14.5}, {"step": "HCN* → CN* + H*", "times": "4", "rev-vdW-DF2": [-0.42, 0.55, 9.0, 9.8, 10.3], "r²SCAN+rVV10": [-0.51, 0.55, 9.0, 9.8, 10.3], "optB88-vdW": [-0.43, 0.61, 8.3, 9.2, 9.9], "RPBE": [-0.35, 0.68, 7.5, 8.6, 9.3], "bonds_at_the_saddle": "C–H 1.46 Å", "log10_prefactor": 14.6}, {"step": "CN* → C* + N*", "times": "4", "rev-vdW-DF2": [-0.22, 1.1, 1.3, 3.3, 4.7], "r²SCAN+rVV10": [-0.23, 1.22, 0.1, 2.3, 3.9], "optB88-vdW": [-0.23, 1.1, 1.4, 3.4, 4.8], "RPBE": [-0.24, 1.14, 1.0, 3.0, 4.5], "bonds_at_the_saddle": "C–N 2.05 Å", "log10_prefactor": 13.0}, {"step": "C* + O* → CO*", "times": "8", "rev-vdW-DF2": [1.35, 1.9, -6.9, -3.4, -0.9], "r²SCAN+rVV10": [1.5, 2.06, -8.6, -4.8, -2.1], "optB88-vdW": [1.36, 1.9, -6.9, -3.4, -0.9], "RPBE": [1.21, 1.83, -6.2, -2.8, -0.4], "bonds_at_the_saddle": "C–O 1.81 Å", "log10_prefactor": 13.3}, {"step": "CO* → CO(g)", "times": "8", "rev-vdW-DF2": [2.23, 2.23, -7.3, -3.2, -0.4], "r²SCAN+rVV10": [2.42, 2.42, -9.3, -4.9, -1.8], "optB88-vdW": [2.12, 2.12, -6.1, -2.3, 0.4], "RPBE": [1.59, 1.59, -0.5, 2.4, 4.4], "log10_prefactor": 16.4}, {"step": "2 H* → H2*", "times": "12", "rev-vdW-DF2": [1.09, 1.13, 1.6, 3.8, 5.3], "r²SCAN+rVV10": [1.22, 1.23, 0.1, 2.6, 4.3], "optB88-vdW": [1.1, 1.15, 1.4, 3.6, 5.1], "RPBE": [1.1, 1.13, 1.5, 3.7, 5.2], "bonds_at_the_saddle": "H–H 1.11 Å", "log10_prefactor": 13.7}, {"step": "H2* → H2(g)", "times": "12", "rev-vdW-DF2": [0.44, 0.44, 10.3, 11.0, 11.5], "r²SCAN+rVV10": [0.57, 0.57, 8.9, 9.9, 10.5], "optB88-vdW": [0.41, 0.41, 10.6, 11.3, 11.8], "RPBE": [0.27, 0.27, 12.1, 12.5, 12.8], "log10_prefactor": 14.9}, {"step": "2 N* → N2*", "times": "2", "rev-vdW-DF2": [1.49, 1.7, -5.1, -2.0, 0.3], "r²SCAN+rVV10": [1.68, 1.91, -7.3, -3.8, -1.3], "optB88-vdW": [1.53, 1.74, -5.5, -2.3, 0.0], "RPBE": [1.61, 1.84, -6.6, -3.2, -0.8], "bonds_at_the_saddle": "N–N 1.72 Å", "log10_prefactor": 13.0}, {"step": "N2* → N2(g)", "times": "2", "rev-vdW-DF2": [1.91, 1.91, -3.3, 0.2, 2.6], "r²SCAN+rVV10": [2.03, 2.03, -4.6, -0.9, 1.7], "optB88-vdW": [1.79, 1.79, -2.1, 1.2, 3.5], "RPBE": [0.99, 0.99, 6.4, 8.2, 9.5], "log10_prefactor": 17.0}, {"step": "Mo* → Mo(s)", "reaction_energy_eV": {"rev-vdW-DF2": -0.52, "r²SCAN+rVV10": -0.58, "optB88-vdW": -0.5, "RPBE": -0.5}}]}, {"dose": "HCOOH", "sum": "8 HCOOH(g) → 8 CO(g) + 8 H2(g) + 8 O*", "steps": [{"step": "HCOOH(g) → HCOOH*", "times": "8", "rev-vdW-DF2": [-1.76, 0.0, 5.1, 5.0, 5.0], "r²SCAN+rVV10": [-2.05, 0.0, 5.1, 5.0, 5.0], "optB88-vdW": [-1.76, 0.0, 5.1, 5.0, 5.0], "RPBE": [-1.07, 0.0, 5.1, 5.0, 5.0]}, {"step": "HCOOH* → HCOO* + H*", "times": "8", "rev-vdW-DF2": [-1.4, 0.6, 8.2, 9.0, 9.5], "r²SCAN+rVV10": [-1.49, 0.63, 7.9, 8.7, 9.3], "optB88-vdW": [-1.49, 0.69, 7.3, 8.2, 8.9], "RPBE": [-1.48, 1.07, 3.2, 4.9, 6.0], "bonds_at_the_saddle": "O–H 1.28 Å", "log10_prefactor": 14.3}, {"step": "HCOO* → HCO* + O*", "times": "8", "rev-vdW-DF2": [-1.2, 0.37, 9.1, 9.7, 10.1], "r²SCAN+rVV10": [-1.34, 0.39, 8.9, 9.5, 10.0], "optB88-vdW": [-1.14, 0.42, 8.7, 9.3, 9.8], "RPBE": [-0.81, 0.86, 3.9, 5.4, 6.4], "bonds_at_the_saddle": "O–C 1.73 Å", "log10_prefactor": 13.0}, {"step": "HCO* → CO* + H*", "times": "8", "rev-vdW-DF2": [-0.43, 0.56, 9.0, 9.8, 10.4], "r²SCAN+rVV10": [-0.46, 0.59, 8.7, 9.6, 10.2], "optB88-vdW": [-0.4, 0.64, 8.2, 9.1, 9.8], "RPBE": [-0.45, 0.64, 8.1, 9.1, 9.8], "bonds_at_the_saddle": "C–H 1.51 Å", "log10_prefactor": 14.8}, {"step": "CO* → CO(g)", "times": "8", "values": "as above"}, {"step": "2 H* → H2*", "times": "8", "values": "as above"}, {"step": "H2* → H2(g)", "times": "8", "values": "as above"}]}]}, "competing_reactions": {"fastest_steps_of_each_reactant_and_ligand": {"Mo(N(CH3)2)4*": [{"step": "Mo(N(CH3)2)4* → Mo(N(CH3)2)3* + N(CH3)2*", "values": "as above"}, {"step": "Mo(N(CH3)2)4* → Mo(CH3NCH2)(N(CH3)2)3* + H*", "rev-vdW-DF2": [-0.79, 0.48, 9.2, 9.8, 10.4], "r²SCAN+rVV10": [-0.91, 0.54, 8.6, 9.4, 10.0], "optB88-vdW": [-0.81, 0.52, 8.8, 9.5, 10.1], "RPBE": [-1.17, 0.57, 8.2, 9.1, 9.7], "bonds_at_the_saddle": "C–H 1.45 Å", "log10_prefactor": 14.1}, {"step": "Mo(N(CH3)2)4* + H* → Mo(N(CH3)2)3* + HN(CH3)2*", "note": "Its top isn't a converged saddle, but is held where a learned potential's was.", "rev-vdW-DF2": [-1.05, 0.9, 3.3, 5.0, 6.2], "r²SCAN+rVV10": [-1.07, 1.05, 1.8, 3.8, 5.2], "optB88-vdW": [-0.99, 0.86, 3.8, 5.4, 6.6], "RPBE": [-1.29, 0.81, 4.3, 5.8, 6.9], "log10_prefactor": 13.0}, {"step": "Mo(N(CH3)2)4* → Mo(N(CH3)2)4(g)", "rev-vdW-DF2": [4.31, 4.31, -23.7, -15.8, -10.2], "r²SCAN+rVV10": [4.8, 4.8, -28.9, -20.0, -13.8], "optB88-vdW": [4.26, 4.26, -23.2, -15.3, -9.8], "RPBE": [0.95, 0.95, 12.1, 13.1, 13.1], "log10_prefactor": 22.2}], "HCOOH*": [{"step": "HCOOH* → HCO* + OH*", "rev-vdW-DF2": [-1.83, 0.24, 10.8, 11.1, 11.4], "r²SCAN+rVV10": [-1.98, 0.25, 10.7, 11.0, 11.3], "optB88-vdW": [-1.85, 0.22, 11.0, 11.3, 11.6], "RPBE": [-1.63, 0.52, 7.7, 8.6, 9.3], "bonds_at_the_saddle": "C–O 1.73 Å", "log10_prefactor": 13.2}, {"step": "HCOOH* → COOH* + H*", "rev-vdW-DF2": [-0.6, 0.31, 10.7, 11.1, 11.4], "r²SCAN+rVV10": [-0.69, 0.3, 10.9, 11.2, 11.5], "optB88-vdW": [-0.58, 0.37, 10.1, 10.6, 10.9], "RPBE": [-0.54, 0.45, 9.2, 9.9, 10.3], "bonds_at_the_saddle": "C–H 1.41 Å", "log10_prefactor": 13.8}, {"step": "HCOOH* → CHOH* + O*", "rev-vdW-DF2": [-1.11, 0.4, 8.9, 9.5, 10.0], "r²SCAN+rVV10": [-1.12, 0.44, 8.4, 9.1, 9.7], "optB88-vdW": [-1.1, 0.39, 8.9, 9.6, 10.0], "RPBE": [-0.76, 0.89, 3.6, 5.2, 6.3], "bonds_at_the_saddle": "O–C 1.80 Å", "log10_prefactor": 13.0}, {"step": "HCOOH* → HCOOH(g)", "rev-vdW-DF2": [1.76, 1.76, -1.1, 2.1, 4.2], "r²SCAN+rVV10": [2.05, 2.05, -4.2, -0.5, 2.1], "optB88-vdW": [1.76, 1.76, -1.1, 2.1, 4.2], "RPBE": [1.07, 1.07, 6.3, 8.2, 9.5], "log10_prefactor": 17.5}], "N(CH3)2*": [{"step": "N(CH3)2* → CH3NCH2* + H*", "values": "as above"}, {"step": "N(CH3)2* + HCOOH* → HN(CH3)2* + HCOO*", "rev-vdW-DF2": [-0.2, 1.0, 2.9, 4.5, 5.6], "r²SCAN+rVV10": [-0.15, 0.99, 3.0, 4.5, 5.7], "optB88-vdW": [-0.28, 1.05, 2.4, 4.1, 5.3], "RPBE": [-0.39, 1.69, -4.4, -1.5, 0.5], "bonds_at_the_saddle": "O–H 1.18 Å, N–H 1.45 Å", "log10_prefactor": 13.3}]}, "the_precursor_alone": {"about": "One dose and purge of the precursor on the clean face at 400 °C, in rev-vdW-DF2's simulation.", "gases_given_off_less_taken_up_per_nm2": {"H2(g)": 13, "N2(g)": 1.8, "Mo(N(CH3)2)4(g)": -1.1, "CH3NCH2(g)": 0.16}, "left_on_each_nm2": {"C*": 6.6, "C2*": 1.0, "N*": 0.73}, "one_of_its_routes": "Mo(N(CH3)2)4(g) → Mo(s) + 12 H2(g) + 2 N2(g) + 8 C*", "steps": [{"step": "Mo(N(CH3)2)4(g) → Mo(N(CH3)2)4*", "values": "as above"}, {"step": "Mo(N(CH3)2)4* → Mo(N(CH3)2)3* + N(CH3)2*", "values": "as above"}, {"step": "Mo(N(CH3)2)3* → Mo(N(CH3)2)2* + N(CH3)2*", "values": "as above"}, {"step": "Mo(N(CH3)2)2* → Mo(N(CH3)2)* + N(CH3)2*", "values": "as above"}, {"step": "Mo(N(CH3)2)* → Mo* + N(CH3)2*", "values": "as above"}, {"step": "N(CH3)2* → CH3NCH2* + H*", "times": "4", "values": "as above"}, {"step": "CH3NCH2* → CH3NCH* + H*", "times": "4", "values": "as above"}, {"step": "CH3NCH* → CH3NC* + H*", "times": "4", "values": "as above"}, {"step": "CH3NC* → CH3N* + C*", "times": "4", "values": "as above"}, {"step": "CH3N* → CH2N* + H*", "times": "4", "values": "as above"}, {"step": "CH2N* → HCN* + H*", "times": "4", "values": "as above"}, {"step": "HCN* → CN* + H*", "times": "4", "values": "as above"}, {"step": "CN* → C* + N*", "times": "4", "values": "as above"}, {"step": "2 H* → H2*", "times": "12", "values": "as above"}, {"step": "H2* → H2(g)", "times": "12", "values": "as above"}, {"step": "2 N* → N2*", "times": "2", "values": "as above"}, {"step": "N2* → N2(g)", "times": "2", "values": "as above"}, {"step": "Mo* → Mo(s)", "values": "as above"}]}, "by_thermodynamics": {"about": "Each reactant's most favourable overall reaction by itself or with the film, whatever its rate, among the calculated solids and this network's gases, by rev-vdW-DF2's free energy at 300 °C.", "Mo(N(CH3)2)4": {"reaction": "23 Mo(s) + Mo(N(CH3)2)4(g) → 8 Mo2C(s) + 4 Mo2N(s) + 12 H2(g)", "electronic energy, and free energy at 200, 300 and 400 °C with each gas at 1 bar, in eV": {"rev-vdW-DF2": [-6.61, -15.47, -16.73, -18.03], "r²SCAN+rVV10": [-4.98, -13.84, -15.09, -16.4], "optB88-vdW": [-6.14, -14.99, -16.25, -17.55], "RPBE": [-2.38, -11.24, -12.49, -13.79]}, "agreement": "The functionals agree on the sign at 300 °C, where they differ by up to 4.24 eV, or 28% of its mean size."}, "HCOOH": {"reaction": "3 Mo(s) + HCOOH(g) → Mo2C(s) + MoO2(s) + H2(g)", "electronic energy, and free energy at 200, 300 and 400 °C with each gas at 1 bar, in eV": {"rev-vdW-DF2": [-2.92, -2.76, -2.68, -2.61], "r²SCAN+rVV10": [-3.05, -2.89, -2.81, -2.74], "optB88-vdW": [-3.18, -3.03, -2.95, -2.87], "RPBE": [-1.71, -1.56, -1.48, -1.4]}, "agreement": "The functionals agree on the sign at 300 °C, where they differ by up to 1.47 eV, or 59% of its mean size."}}, "decomposition_in_the_gas": {"method": "Single points in Gaussian bases in our DFT code, on PBE0-D3(BJ) structures, for the single steps that a search with the learned potential OrbMol-v2 found likeliest. Saddles have transition-state theory's rates, and bonds that break without one a ceiling, from rejoining at every collision. The rates are for 10 Pa of the vapour in 100 Pa of N2, and are forward ones alone, so less is lost where the products rejoin. Surfaces, chains and routes of several steps aren't counted, and can be far faster. Against 5 measured rates of silanes' and aluminium alkyls' eliminations at high pressure, the rates were off by a mean factor of 18.1 in ωB97M-V, 19.8 in PBE0-D3(BJ) and 86.0 in r²SCAN-D4. As free-energy barriers, in ωB97M-V, 8 differences between them of over 0.2 eV (0.68 on average) were 29% off, and 100% had the right sign. So ωB97M-V missed our pass mark (tenfold, with differences under 50% off and 85% right in sign). No transition metal's rate was checked, nor the slowing at low pressure. These rates aren't in the simulation.", "Mo(N(CH3)2)4": {"fastest_at_400_°C": "Mo(N(CH3)2)4 → Mo(N(CH3)2)3(CH3N) + CH3", "log10 of a ceiling on the calculated channels' forward rate per second at 200, 300 and 400 °C": {"ωB97M-V": [-1.0, 2.5, 5.1], "PBE0-D3(BJ)": [0.7, 4.1, 6.2], "r²SCAN-D4": [4.8, 6.6, 6.8], "ωB97M(2)": [0.7, 4.1, 6.2]}}, "HCOOH": {"fastest_at_400_°C": "HCOOH → H2O + CO", "log10 of the calculated channels' forward rate per second at 200, 300 and 400 °C": {"ωB97M-V": [-18.4, -13.1, -9.4], "PBE0-D3(BJ)": [-18.0, -12.8, -9.1], "r²SCAN-D4": [-16.7, -11.7, -8.2], "ωB97M(2)": [-18.3, -13.0, -9.3], "CCSD(T)": [-18.4, -13.1, -9.3]}}}}, "simulated_growth": {"about": "Simulated every 25 °C. Growth is the metal's atoms a nm² in the last cycle, and counts from 0.15. It's unlimited, as in chemical vapour deposition, if it's over 30 or if a dose of the precursor by itself still deposits over a quarter as much after 200 to 1,900 s of it, on the shared steps, which lack any traps or routes that this cycle's add. That deposit may then still be changing, by tenfold or more. What one reactant deposits otherwise is named at about that share, and etching is a net loss of the metal. Such rates assume an endless supply of gas. Self-limited growth needn't be saturated, since the cycle may clear the residues that stop a reactant by itself. A window is where growth is self-limited, the metal's share of the deposit is within 9 at.% of the film's, the precursor doesn't go on depositing with its residues, and no foreign solid is named. One is named only if it's favoured at the end of every dose (in unlimited growth, of the precursor's), among the elements and the incomplete set of compounds, nearly all binary, that were calculated. The face also has to hold over one atom a nm² of each of its foreign elements, even if only in whole ligands, so a solid may be favoured within a window too. Of several, the one that gains most for each of its atoms is named, though another may be more stable. All four functionals put every checked deposition from a halide, a carbonyl or RuO4 too far uphill, by about half of its enthalpy's mean size, so a lack of growth, or etching, may be false even where they agree.", "doubt": "In the model all sites are alike, and each fragment and top has the best place that was found, so on this face every site can act as the step's edge, and the terraces have no paths of their own. The precursor's carbon has no sink in the model's main runs, so any that stays shuts the face, and limits the growth by assumption. A lack of deposition by the precursor alone, or a window's upper end, is therefore no sign that it's stable. In the other limit, if its carbon can also become graphite with no barrier, which may be too easy, the precursor alone first goes on depositing at 300 °C in rev-vdW-DF2. Only bare C atoms and chains become graphite, so any other fragments can jam the face, and delay that by over 100 K. Near or below the simulated amounts of C* and O*, DFT's layers rebuild the face or react, so their saturation is unsure, and a real face may go on reacting. Whether rev-vdW-DF2 has a window rests on which adsorbates are assumed to crowd each other.", "rev-vdW-DF2": {"outcomes": {"50 to 200 °C": "no growth of Mo, with solid C favoured", "225 °C": "no growth of Mo, with solid MoC favoured", "250 to 275 °C": "no growth of Mo, with solid MoO2 favoured", "300 to 325 °C": "self-limited growth, with solid MoO2 favoured", "350 to 650 °C": "self-limited growth"}, "°C": [100, 150, 200, 250, 300, 350, 400], "Mo in a cycle": [0, 0, 0, 0.088, 0.34, 1.3, 1.9], "Mo from the precursor alone, with no sink for its carbon": [0, 0, 0, 0, 0.0058, 0, 0], "Mo from the precursor alone, if its residues can form solids, and its carbon graphite, with no barrier": [0, 0, 0, 0.085, 0.35, 1.7, 6.3], "still_changing_in_the_last_cycle": "225 °C", "C left in broken ligands by its first dose": [8.8, 8.4, 7.7, 7.0, 6.6, 7.2, 8.6], "at_275_°C_where_the_cycles_give_no_growth": {"left_on_each_nm2": {"O*": 18, "N*": 8.7, "H*": 0.12}, "most_limiting_step": "Mo(N(CH3)2)4* → Mo(N(CH3)2)3* + N(CH3)2*, in the dose and purge of Mo(N(CH3)2)4. Its barrier on the bare face is 0.08 eV. Made ten times faster both ways, it raises the growth a few cycles later from 0.13 to 0.28, the most of 36 tried that pile up no residue. Over the last 20 of 200 more cycles the mean growth is 0.28 with that haste, and 0.13 without."}}, "r²SCAN+rVV10": {"outcomes": {"50 to 225 °C": "no growth of Mo, with solid C favoured", "250 °C": "no growth of Mo, with solid MoO2 favoured", "275 to 375 °C": "self-limited growth, with solid MoO2 favoured", "400 to 650 °C": "self-limited growth"}, "°C": [100, 150, 200, 250, 300, 350, 400], "Mo in a cycle": [0, 0, 0, 0.052, 0.2, 0.7, 1.7], "Mo from the precursor alone, with no sink for its carbon": [0, 0, 0, 0, 0, 0, 0], "Mo from the precursor alone, if its residues can form solids, and its carbon graphite, with no barrier": [0, 0, 0.0085, 0.013, 0.19, 0.8, 3.7], "still_changing_in_the_last_cycle": "225 °C", "C left in broken ligands by its first dose": [9.2, 9.1, 8.7, 7.8, 7.3, 6.9, 8.0], "at_250_°C_where_the_cycles_give_no_growth": {"left_on_each_nm2": {"O*": 18, "N*": 10, "H*": 5.9, "C*": 0.31}, "most_limiting_step": "CH3NCH2* → CH3NCH2(g), in the dose and purge of Mo(N(CH3)2)4. Its barrier on the bare face is 2.94 eV. Made ten times faster both ways, it raises the growth a few cycles later from 0.052 to 0.1, the most of 35 tried that pile up no residue. Over the last 20 of 200 more cycles the mean growth is 0.11 with that haste, and 0.052 without."}}, "optB88-vdW": {"outcomes": {"50 to 200 °C": "no growth of Mo, with solid C favoured", "225 to 275 °C": "no growth of Mo, with solid MoO2 favoured", "300 to 350 °C": "self-limited growth, with solid MoO2 favoured", "375 to 650 °C": "self-limited growth"}, "°C": [100, 150, 200, 250, 300, 350, 400], "Mo in a cycle": [0, 0, 0, 0.043, 0.23, 1.1, 1.9], "Mo from the precursor alone, with no sink for its carbon": [0, 0, 0, 0, 0.016, 0.0066, 0], "Mo from the precursor alone, if its residues can form solids, and its carbon graphite, with no barrier": [0, 0.0097, 0, 0.044, 0.21, 1.2, 5.7], "C left in broken ligands by its first dose": [8.6, 8.3, 7.6, 6.7, 6.5, 6.7, 8.0], "at_275_°C_where_the_cycles_give_no_growth": {"left_on_each_nm2": {"O*": 22, "N*": 8.9}, "most_limiting_step": "2 N* → N2*, in the dose and purge of Mo(N(CH3)2)4. Its barrier on the bare face is 1.74 eV. Made ten times faster both ways, it raises the growth a few cycles later from 0.092 to 0.23, the most of 35 tried that pile up no residue. Over the last 20 of 200 more cycles the mean growth is 0.23 with that haste, and 0.092 without."}}, "RPBE": {"outcomes": {"50 to 100 °C": "no growth of Mo, with solid Mo2C favoured", "125 to 200 °C": "no growth of Mo, with solid C favoured", "225 to 250 °C": "no growth of Mo, with solid Mo2C favoured", "275 to 500 °C": "no growth of Mo, with solid Mo4O11 favoured", "525 to 650 °C": "self-limited growth"}, "°C": [100, 150, 200, 250, 300, 350, 400], "Mo in a cycle": [0, 0, 0, 0, 0, 0, 0], "Mo from the precursor alone, with no sink for its carbon": [0, 0, 0, 0, 0, 0, 0], "Mo from the precursor alone, if its residues can form solids, and its carbon graphite, with no barrier": [0, 0, 0, 0, 0, 0, 0], "still_changing_in_the_last_cycle": "275 °C", "C left in broken ligands by its first dose": [5.4, 5.2, 4.9, 4.8, 4.6, 4.5, 4.4], "at_400_°C_where_the_cycles_give_no_growth": {"left_on_each_nm2": {"O*": 16, "N*": 5.4}, "most_limiting_step": "N2* → N2(g), in the dose and purge of HCOOH. Its barrier on the bare face is 0.99 eV. Made ten times faster both ways, it raises the growth a few cycles later from 0.0019 to 0.0067, the most of 40 tried that pile up no residue. Over the last 20 of 200 more cycles the mean growth is 0.0067 with that haste, and 0.0019 without."}}, "rev-vdW-DF2, if every adsorbate crowds every other": {"50 to 100 °C": "no growth of Mo, with solid C favoured; the precursor by itself deposits more if its residues can form Mo2C", "125 °C": "no growth of Mo, with solid C favoured; the precursor by itself deposits more if its residues can form MoC", "150 to 250 °C": "no growth of Mo, with solid C favoured; the precursor by itself deposits more if its residues can form Mo2C", "275 °C": "no growth of Mo, with solid C favoured; the precursor by itself deposits more if its residues can form MoC", "300 to 375 °C": "no growth of Mo; the precursor by itself deposits more if its residues can form MoC", "400 to 650 °C": "no growth of Mo, with solid MoO2 favoured; the precursor by itself deposits more if its residues can form MoC"}}, "one_simulated_cycle": {"about": "Cycle 11 of rev-vdW-DF2's simulation at 375 °C, on each nm². Only the largest amounts are given.", "doses": [{"dose": "Mo(N(CH3)2)4", "gases_given_off_less_taken_up": {"H2(g)": 19, "CO(g)": 4.8, "N2(g)": 3.2, "CO2(g)": 1.8, "Mo(N(CH3)2)4(g)": -1.6, "CH3NCH2(g)": 0.19}, "left_after_its_purge": {"O*": 13, "C*": 5.1, "N*": 2.7, "C2*": 0.51}}, {"dose": "HCOOH", "gases_given_off_less_taken_up": {"HCOOH(g)": -15000000, "H2(g)": 15000000, "CO2(g)": 15000000, "CO(g)": 22, "H2O(g)": 1.5}, "left_after_its_purge": {"O*": 22, "N*": 2.7}}]}, "simulated_window_up_to_400_°C": {"rev-vdW-DF2": "350 to 400 °C", "r²SCAN+rVV10": "400 °C", "optB88-vdW": "375 to 400 °C", "RPBE": "none", "agreement": "The functionals disagree on whether there is one.", "rev-vdW-DF2, if every adsorbate crowds every other": "none", "what the precursor's own deposition leaves of each window if its carbon can also become graphite with no barrier": {"rev-vdW-DF2": "none", "r²SCAN+rVV10": "none", "optB88-vdW": "none"}, "caveat": "Within rev-vdW-DF2's window, a long dose of the precursor by itself favours solid MoC. It might go on decomposing on that solid, which the model can't show, so a real window may end far lower.", "solids_within_a_cycle": "At 375 °C rev-vdW-DF2 favours solid MoC after Mo(N(CH3)2)4, by 0.31 eV an atom; and MoO2 after HCOOH, by 0.59 eV an atom. The model keeps such atoms on top, for another dose to remove, so a real film may be less pure, or that solid.", "self-limited growth, without the window's other conditions": {"rev-vdW-DF2": "300 to 400 °C", "r²SCAN+rVV10": "275 to 400 °C", "optB88-vdW": "300 to 400 °C", "RPBE": "none"}}}